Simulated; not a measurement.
{"material": "amorphous Hf₅₁La₂₄Nb₂₀Zr₅ oxide", "family": "amorphous high-κ oxides", "design": {"base": "Hf", "second": "La", "second_percent": 24, "third": "Zr", "third_percent": 5, "fourth": "Nb", "fourth_percent": 20, "nitrogen": 0}, "nominal_atomic_percent": {"Hf": 17.11, "La": 8.05, "Nb": 6.71, "O": 66.44, "Zr": 1.68}, "method": "One cell of this glass, which learned potentials quenched from the melt and DFT then relaxed. One cell's values scatter about the glass's. Springs kept the hot anions from pairing. So fast a quench leaves more disorder than a real glass has, and the composition may really crystallise or unmix. VASP then calculated the cells in r²SCAN+rVV10 at one k-point, without spin. A cell counts as relaxed if no force is over 0.15 eV/Å. A learned potential proposes how the ions follow a strain or a field, and directions in which it slides are pinned. That can leave one cell's modulus a fifth too high. The moduli are Voigt's averages, an upper bound. Neighbours are counted within 1.32 times the cation's usual distance to its three nearest anions, and their means are over the cations. The mean bond length averages each kind of bond's median. The formation energy is from the elements' crystals and molecules, whose runs had their own cutoff and k-meshes, with no correction. The electrons' responses are plain r²SCAN's. The spectrum is of independent electrons on a finer mesh, with the empty bands raised by HSE06's shift. Tauc's line is fitted where α is 30,000 to 200,000 per cm, and no gap is given where it ends well below the cells' lowest transitions. The index is at 633 nm, from ε∞ in a finite field, with that spectrum's dispersion.", "check_against_measurements": {"summary": "Against measurements on dense films and bulk glasses of oxides and oxynitrides, this method's mean error, and its root-mean-square error in a change, were: density 1% low and 5% (45 cases); Young's modulus 18% low and 21% (29 cases); index 1% high and 3% (34 cases); dielectric constant κ 3% low and 37% (76 cases); Tauc gap 13% low and 23% (31 cases, and 1 with no value). Over amorphous materials of all sorts, they were 1% high and 2% for 50 bond lengths, and 1% high and 13% for 53 coordination numbers. No formation energy or thermal conductivity was compared.", "properties": {"density": {"bar": "met", "least_change_taken_as_resolved": "12%"}, "Young's modulus": {"bar": "missed, with an error in a change of 21% (23% among films), against a bar of 11% and 64% for predicting no change", "least_change_taken_as_resolved": "26%"}, "refractive index": {"bar": "missed, with an error in a change of 4.1% among films, against a bar of 3.5% and 19% for predicting no change", "least_change_taken_as_resolved": "7%"}, "dielectric constant κ": {"bar": "missed, with an error in a change of 37% (45% among films), against a bar of 15% and 90% for predicting no change", "least_change_taken_as_resolved": "57%"}, "Tauc gap": {"bar": "missed, with an error in a change of 23%, against a bar of 9% and 39% for predicting no change", "least_change_taken_as_resolved": "26%"}, "mean bond length": {"bar": "missed, with an error in a change of 2.7% among films, against a bar of 2% and 22% for predicting no change", "least_change_taken_as_resolved": "4%"}, "mean coordination number": {"bar": "missed, with an error in a change of 13% (15% among films), against a bar of 10% and 69% for predicting no change", "least_change_taken_as_resolved": "17%"}}}, "atoms_in_the_cell": {"Hf": 17, "La": 8, "Nb": 6, "O": 65, "Zr": 2}, "density_g_per_cm3": 7.14, "youngs_modulus_gpa": 96.492, "mean_coordination": 6.182, "mean_bond_length_angstrom": 2.173, "formation_energy_ev_per_atom": -3.569, "static_dielectric_constant": 20.523, "refractive_index": 2.061, "tauc_gap_ev": 4.386, "bulk_modulus_gpa": 93.933, "shear_modulus_gpa": 36.308, "electronic_dielectric_constant": 4.108, "hse06_gap_between_levels_at_gamma_ev": 4.164, "failures": [], "structure_from_the_learned_potential": {"cubic_cell_side_angstrom": 11.131, "positions_angstrom": {"Hf": [[7.685, 1.33, 10.703], [3.94, 8.662, 4.2], [10.763, 4.453, 5.751], [5.098, 6.251, 6.303], [10.36, 2.215, 8.384], [9.006, 7.673, 5.877], [8.873, 2.643, 2.965], [10.109, 5.665, 8.65], [6.849, 8.351, 3.204], [3.761, 0.65, 4.699], [9.048, 9.981, 8.212], [7.565, 4.484, 6.761], [1.361, 10.73, 7.514], [4.707, 11.11, 1.437], [1.339, 10.191, 2.159], [10.918, 1.39, 0.665], [4.504, 7.309, 0.523]], "La": [[10.964, 7.189, 3.148], [7.399, 5.331, 1.016], [1.005, 8.614, 10.34], [7.293, 0.566, 5.707], [5.422, 3.545, 9.728], [2.951, 3.061, 6.731], [4.219, 9.053, 8.446], [2.91, 5.236, 3.276]], "Nb": [[7.284, 9.208, 0.034], [7.166, 7.221, 8.623], [6.034, 3.313, 4.049], [2.738, 1.284, 10.116], [9.134, 10.623, 2.927], [10.975, 4.891, 0.475]], "O": [[1.082, 8.314, 1.57], [4.952, 10.258, 5.227], [0.508, 5.669, 7.312], [9.144, 0.789, 7.632], [1.874, 8.702, 7.565], [2.258, 2.18, 4.575], [8.576, 7.578, 3.909], [4.403, 1.412, 10.959], [8.308, 9.242, 1.643], [2.846, 10.62, 0.897], [2.618, 10.283, 3.788], [6.762, 1.769, 9.078], [9.522, 3.88, 7.533], [9.256, 7.592, 8.059], [0.982, 1.311, 8.695], [0.415, 0.931, 2.641], [7.708, 4.225, 3.041], [2.184, 7.6, 4.301], [5.235, 5.555, 11.104], [8.533, 9.589, 6.302], [6.18, 4.906, 5.137], [7.046, 1.797, 3.44], [4.98, 2.25, 5.356], [4.861, 4.032, 2.857], [0.874, 5.419, 4.577], [7.98, 5.382, 8.844], [0.467, 2.736, 6.516], [10.952, 7.742, 5.586], [5.589, 7.421, 4.46], [5.309, 6.95, 8.388], [3.268, 5.385, 5.931], [5.404, 9.015, 10.792], [10.356, 3.217, 4.193], [0.189, 10.61, 0.446], [8.996, 0.946, 1.608], [7.657, 2.84, 5.736], [6.982, 9.104, 8.472], [6.591, 11.083, 0.632], [1.35, 5.19, 1.433], [8.432, 10.345, 10.181], [10.729, 4.013, 9.806], [7.177, 3.105, 0.296], [9.097, 5.552, 5.755], [10.932, 9.896, 8.663], [4.447, 1.178, 2.887], [7.157, 6.793, 6.677], [10.628, 9.614, 3.266], [5.627, 4.488, 7.53], [9.655, 1.635, 10.208], [7.566, 10.183, 3.858], [2.982, 0.573, 6.69], [2.692, 10.66, 9.312], [3.153, 7.782, 10.224], [0.356, 11.07, 5.871], [3.729, 7.128, 2.311], [3.853, 7.902, 6.256], [3.3, 2.701, 8.999], [5.116, 9.453, 2.605], [10.986, 6.458, 10.271], [6.462, 7.448, 1.483], [1.558, 2.149, 0.152], [9.744, 5.91, 1.405], [10.164, 3.29, 1.361], [9.347, 0.885, 4.248], [7.833, 7.484, 10.454]], "Zr": [[0.38, 1.485, 4.684], [1.73, 7.123, 6.191]]}}, "structure_relaxed_by_dft": {"cubic_cell_side_angstrom": 11.128, "positions_angstrom": {"Hf": [[7.691, 1.33, 10.698], [3.926, 8.66, 4.208], [10.758, 4.454, 5.76], [5.102, 6.244, 6.29], [10.369, 2.223, 8.385], [8.983, 7.671, 5.873], [8.89, 2.637, 2.974], [10.101, 5.66, 8.645], [6.823, 8.362, 3.202], [3.759, 0.648, 4.699], [9.051, 9.991, 8.225], [7.557, 4.471, 6.751], [1.368, 10.721, 7.52], [4.71, 11.115, 1.424], [1.335, 10.213, 2.156], [10.912, 1.402, 0.662], [4.508, 7.308, 0.519]], "La": [[10.961, 7.199, 3.143], [7.38, 5.321, 1.052], [1.027, 8.61, 10.335], [7.281, 0.553, 5.708], [5.411, 3.538, 9.728], [2.988, 3.06, 6.744], [4.236, 9.06, 8.417], [2.904, 5.235, 3.285]], "Nb": [[7.268, 9.208, 0.019], [7.177, 7.212, 8.618], [6.045, 3.296, 4.042], [2.726, 1.255, 10.145], [9.114, 10.617, 2.907], [10.969, 4.892, 0.468]], "O": [[1.092, 8.335, 1.568], [4.953, 10.248, 5.234], [0.513, 5.663, 7.319], [9.152, 0.79, 7.634], [1.878, 8.704, 7.549], [2.269, 2.168, 4.588], [8.563, 7.595, 3.908], [4.407, 1.418, 10.972], [8.297, 9.243, 1.638], [2.832, 10.671, 0.878], [2.622, 10.284, 3.775], [6.747, 1.743, 9.071], [9.511, 3.867, 7.519], [9.235, 7.582, 8.06], [0.983, 1.291, 8.716], [0.425, 0.956, 2.637], [7.723, 4.213, 3.063], [2.165, 7.61, 4.292], [5.244, 5.562, 11.085], [8.492, 9.579, 6.326], [6.196, 4.894, 5.137], [7.059, 1.786, 3.417], [4.992, 2.234, 5.365], [4.874, 4.037, 2.859], [0.864, 5.435, 4.579], [7.971, 5.363, 8.827], [0.477, 2.739, 6.532], [10.932, 7.734, 5.599], [5.581, 7.404, 4.449], [5.318, 6.937, 8.38], [3.269, 5.37, 5.91], [5.378, 9.052, 10.819], [10.363, 3.215, 4.208], [0.195, 10.622, 0.436], [8.991, 0.952, 1.598], [7.666, 2.829, 5.707], [6.964, 9.112, 8.528], [6.6, 11.086, 0.637], [1.336, 5.208, 1.445], [8.44, 10.352, 10.182], [10.724, 4.004, 9.789], [7.178, 3.111, 0.279], [9.092, 5.555, 5.769], [10.931, 9.878, 8.655], [4.473, 1.176, 2.892], [7.146, 6.802, 6.664], [10.626, 9.629, 3.242], [5.608, 4.472, 7.52], [9.65, 1.644, 10.202], [7.551, 10.183, 3.853], [3.001, 0.562, 6.695], [2.692, 10.632, 9.315], [3.172, 7.775, 10.204], [0.362, 11.057, 5.872], [3.735, 7.117, 2.313], [3.855, 7.891, 6.246], [3.299, 2.667, 9.011], [5.108, 9.456, 2.607], [10.989, 6.46, 10.251], [6.451, 7.462, 1.47], [1.556, 2.169, 0.162], [9.738, 5.924, 1.387], [10.153, 3.298, 1.364], [9.356, 0.876, 4.236], [7.828, 7.473, 10.458]], "Zr": [[0.378, 1.487, 4.698], [1.716, 7.11, 6.187]]}}, "run_times": ["melt and quench on the learned potential PET-MAD-S 1.6 (with VASP's single points, to correct its pressure), 6 runs (98 to 102 atoms): 5,123 to 7,052 s each on 4 vCPUs (AMD EPYC).", "r²SCAN+rVV10 relaxation in VASP, 6 runs (98 to 102 atoms): 839 to 1,383 s each on 16 vCPUs (AMD EPYC, Intel Xeon).", "r²SCAN response to a field in VASP, 4 runs (98 to 102 atoms): 1,797 to 4,821 s each on 16 vCPUs (AMD EPYC, Intel Xeon).", "r²SCAN response to a field in VASP (again, by damped steps, as the Born charges had missed their sum rule) (98 atoms): 6,436 s on 16 vCPUs (AMD EPYC).", "r²SCAN+rVV10 force constants in VASP, 4 runs (98 to 102 atoms): 916 to 3,582 s each on 16 vCPUs (AMD EPYC, Intel Xeon).", "r²SCAN+rVV10 elastic constants in VASP, 5 runs (98 to 102 atoms): 1,879 to 3,783 s each on 16 vCPUs (AMD EPYC).", "HSE06 levels in VASP, 4 runs (98 to 102 atoms): 392 to 514 s each on 16 vCPUs (AMD EPYC, Intel Xeon).", "r²SCAN optical spectrum in VASP, 4 runs (98 to 102 atoms): 663 to 1,320 s each on 16 vCPUs (AMD EPYC, Intel Xeon).", "r²SCAN+rVV10 elastic constants in VASP, with no result: 2,139 s on 16 vCPUs (AMD EPYC)."]}